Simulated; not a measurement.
{"formula": "Li5La5Si4N12", "space_group": "P-4b2", "property": "point defect", "of": {"defect": "Mg on Li's site", "site": ["Li", "2c", 0, 0.5, 0]}, "method": {"name": "HSE06 supercell at one k-point, with the atoms held where r²SCAN left them after a search in PBEsol, and corrected for its size", "program": "VASP 6.6.1, with our DFT code for the band gap and the permittivities, and pydefect 0.10.1 for the correction"}, "notes": ["Charges from +1 to −1 were calculated, in a supercell of 104 atoms whose images lie 11.2 Å apart. There, at one mean-value k-point, away from Γ, VASP relaxed eleven defect structures with PBEsol, and then, with r²SCAN, the best at each charge that the defect held. A relaxation stops, often at its first step in the second functional, once it is predicted to gain under 4 meV more in the first or 8 meV in the second, and that gain is counted. One that runs out of steps may have up to 50 meV left. The size correction (after Kumagai and Oba) uses a static permittivity of 17.3 to 18.5 by axis. Of two sites it is on the one that is lowest at a charge of +1, by 0.21 eV in PBEsol. Its other charges were started only there, and on another site its levels may differ.", "Only the nearest neighbours are listed, so longer bonds may be left out.", "The remaining notes are on the crystal's structure and ground state.", "The gap in r²SCAN is typically 20 to 30% too narrow, by our tests."], "caution": "Some of these results are doubtful; see the notes after them.", "structure": {"cell": {"a": 11.043, "c": 5.586}, "sites": [["Li", "2c", 0, 0.5, 0], ["Li", "8i", 0.1153, 0.293, 0.1443], ["La", "2d", 0, 0.5, 0.5], ["La", "8i", 0.1178, 0.8773, 0.2672], ["Si", "8i", 0.1105, 0.7323, 0.7628], ["N", "4g", 0.2128, 0.7128, 0], ["N", "4h", 0.1722, 0.6722, 0.5], ["N", "8i", 0.0301, 0.3325, 0.8051], ["N", "8i", 0.1062, 0.8909, 0.734]], "relaxed_in": "r²SCAN", "starting_structure": "a calculated one from the Materials Project"}, "values": {"host_band_gap_eV": 3.54, "stable_charges": [1, 0], "further_charges_may_be_stable": true, "transition_levels": [{"charges": "+1/0", "above_valence_band_eV": 3.48, "below_conduction_band_eV": 0.06, "kind": "shallow donor"}]}, "ground_state": {"method": "r²SCAN", "program": "our DFT code", "energy_above_hull_meV_per_atom": 0, "magnetic_order": "none"}, "notes_on_the_results": {"notes": ["VASP then ran HSE06 on two of the defect's structures and on the perfect cell, with the atoms held. Those are the states that were stable in r²SCAN or might become so, and the hybrid hasn't tested any other charge. The valence-band top is the perfect cell's highest level, moved by r²SCAN's step from its k-point to the true top, and the gap of 3.5 eV is HSE06's by our DFT code.", "As the Fermi level rises through the gap, the defect's charge goes from +1 to 0. (+1/0) is shallow: no deeper state of its electron was found, and a hydrogen-like model with a calculated band mass of 1.4 free-electron masses binds it by roughly 0.061 eV. No negative state was found to be stable in the gap.", "Counting from the valence-band top, the study from r²SCAN's energies, in the same gap, has (+1/0) shallow, about 0.061 eV from the conduction-band bottom by a hydrogen-like model.", "At a charge of +1, it has 4 N at 2.11 Å, where Li had 4 N at 2.17 Å.", "In HSE06 some of the charge is in a band at a charge of 0, so that state is left out.", "Much of the conduction-band bottom lies on La, whose 4f levels r²SCAN misplaces, so the defect's levels are less sure than usual. At a charge of −1 the extra electrons spread widely from each of the search's usual starting structures that settled in PBEsol, whose conduction band lies too low. So four distorted starting structures were relaxed again at a k-point where that band lies 0.26 eV higher. None gave a settled structure with those electrons localised in the gap. A DX centre isn't ruled out.", "These further numbers aren't settled. A state at a charge of 0 isn't counted, since some of the charge is in a band. If it is counted, then by HSE06's own states, at +1 and 0, (+1/0) lies 0.16 eV below the conduction-band bottom. The energy of so spread an electron depends on the cell. At its one k-point, the perfect crystal's lowest empty level lies 0.12 eV above the conduction-band bottom, and the electron gains up to 0.10 eV by exchange with itself.", "A shallow level's depth isn't the hybrid's own, since the model takes its mass and permittivity from the study in r²SCAN. HSE06 often makes so wide a gap too narrow, by a few tenths of an eV or, in the widest, by over 2 eV, so levels may lie further from one edge or both than is given, and one just inside the true gap may be missed."], "on_the_method": {"known_error": "Twenty donors' levels were 0.13 eV from measured ones on average, but the eight deeper than 0.1 eV were 0.3 off and the worst 1.2."}}, "run_times": {"this_property": ["Our DFT code, r²SCAN single point (52 atoms, 12 k-points): 20 s on 4 vCPUs (Intel Xeon).", "Our DFT code, HSE06 single point with band energies (52 atoms, 12 k-points, bands at 2 k-points): 3.7 min on 32 vCPUs (Intel Xeon).", "Our DFT code, r²SCAN single point with band energies (52 atoms, 32 k-points, bands at 4 k-points): 20 s on 16 vCPUs (Intel Xeon).", "Our DFT code, r²SCAN DFPT Γ-point phonons, permittivity and Born charges with their ground state (52 atoms, 24 k-points, further k-points of its own for the field's response): 1.8 min on 16 vCPUs (AMD EPYC).", "pydefect, finite-size charge corrections, 11 runs: 2 to 3 s each on 4 vCPUs (AMD EPYC), summing to 25 s.", "Its runs, timed or not, include those on the perfect crystal, and the semilocal search for the defect's structures."]}}